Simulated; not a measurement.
{"series": "Capture at the (0/-1) level of Sn on an anion's site, in several hosts", "what_changes": "the host", "about": "These values are gathered from the members' own records, and the series may have further members that aren't given here. A pair of members is compared in the methods that have both. The methods disagree on it if two put it in opposite orders, each by more than any stated margin, and it's otherwise too close to tell if one is within that margin. Signs are counted likewise. A percentage is null where the mean size is within the margin. Agreement between methods doesn't show that they're right.", "quantities": [{"quantity": "the level above the valence band, in eV", "methods_and_checks": ["DFT, in supercells of 120 to 224 sites, with the screened hybrid HSE06, r²SCAN with 1/ε∞ of exact exchange (DD-r²SCAN), the middle-range hybrid HISS and plain r²SCAN. Each has its own band edges and its own curves, along the line between the two charges' minima. A small v is a vacancy. HSE06's levels passed their lab check, missing 55 measured ones, mostly in Si, Ge and GaN, by 0.13 eV on average (10% of the gap), while HISS's and r²SCAN's failed it. HSE06's differences within a host missed by 0.14 eV, nearly their own mean size, its only three in oxides were about 0.4 eV too shallow, and no gate oxide or silicon nitride was checked."], "members": [{"member": "Sn_As in zinc-blende GaAs", "DD-r²SCAN": 0.26, "HISS": 0.3, "r²SCAN": 0.14}, {"member": "Sn_P in zinc-blende GaP", "HSE06": 0.56, "DD-r²SCAN": 0.59, "HISS": 0.68, "r²SCAN": 0.37}]}, {"quantity": "the mean of the two charges' relaxation energies, in eV", "methods_and_checks": ["DFT, in supercells of 120 to 224 sites, with the screened hybrid HSE06, r²SCAN with 1/ε∞ of exact exchange (DD-r²SCAN), the middle-range hybrid HISS and plain r²SCAN. Each has its own band edges and its own curves, along the line between the two charges' minima. A small v is a vacancy. These missed their lab check: 20 in HSE06, mostly in GaN, were too large by 0.17 eV on average (53% of their mean), as an offset and not a factor, though changes within a host were good to 28%."], "members": [{"member": "Sn_As in zinc-blende GaAs", "note": "HSE06's, DD-r²SCAN's and HISS's rest on an extended curve."}, {"member": "Sn_P in zinc-blende GaP", "DD-r²SCAN": 0.22, "HISS": 0.29, "r²SCAN": 0.17}]}, {"quantity": "the classical barrier to capturing an electron, in eV, where the level is in the gap and the curves give one under 2.5", "methods_and_checks": ["DFT, in supercells of 120 to 224 sites, with the screened hybrid HSE06, r²SCAN with 1/ε∞ of exact exchange (DD-r²SCAN), the middle-range hybrid HISS and plain r²SCAN. Each has its own band edges and its own curves, along the line between the two charges' minima. A small v is a vacancy. These missed their lab check: half of 16 in HSE06 were 0.12 to 2.3 eV where the measured activation energy is under 0.09, so a high one doesn't show that the real capture is slow."], "members": [{"member": "Sn_As in zinc-blende GaAs", "note": "r²SCAN's rests on an extended curve."}, {"member": "Sn_P in zinc-blende GaP", "note": "HSE06's, DD-r²SCAN's and HISS's rest on an extended curve."}]}, {"quantity": "the classical barrier to capturing a hole, in eV, where the level is in the gap and the curves give one under 2.5", "methods_and_checks": ["DFT, in supercells of 120 to 224 sites, with the screened hybrid HSE06, r²SCAN with 1/ε∞ of exact exchange (DD-r²SCAN), the middle-range hybrid HISS and plain r²SCAN. Each has its own band edges and its own curves, along the line between the two charges' minima. A small v is a vacancy. These missed their lab check: half of 16 in HSE06 were 0.12 to 2.3 eV where the measured activation energy is under 0.09, so a high one doesn't show that the real capture is slow."], "members": [{"member": "Sn_As in zinc-blende GaAs", "note": "HSE06's, DD-r²SCAN's, HISS's and r²SCAN's rest on an extended curve.", "HSE06": 0.05, "HISS": 0.05, "r²SCAN": 0.05}, {"member": "Sn_P in zinc-blende GaP", "note": "HSE06's, DD-r²SCAN's, HISS's and r²SCAN's rest on an extended curve."}]}]}